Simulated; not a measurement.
{"title": "Selective deposition: binding and first reactions of tBuCOOH [pivalic acid] on amorphous Si₃N₄ with 4.3 NH₂ and 4.3 NH per nm²", "notation": "A star marks what is bound to the surface.", "series": [{"series": "Selective deposition: tBuCOOH [pivalic acid] on each surface", "what_changes": "the surface"}, {"series": "Selective deposition: each inhibitor on amorphous Si₃N₄ with 4.3 NH₂ and 4.3 NH per nm²", "what_changes": "the inhibitor"}], "method": {"slab": "The slab was cut from a glass that learned NEP potentials quenched from the melt, and that r²SCAN+rVV10 relaxed to zero stress. Its lower part is held, and the cut bonds there are capped with H. The learned PET-MAD-S 1.6 annealed both the glass and the slab's top, and r²SCAN+rVV10 then chose among several forms. For this record DFT relaxed all but the 39 held atoms of the slab's 105 (Si₃₁N₄₆H₂₈), in a periodic cell of 10.73 by 10.87 Å at 87° (1.16 nm²) that is 30 Å high.", "dft": "Plane-wave PAW DFT, with a cutoff of 540 eV (around which the plane waves fade out), the Γ point alone, Gaussian smearing of 0.01 eV and a dipole correction. Each gas is one molecule in a box, at the same cutoff. Structures were converged on r²SCAN+rVV10's own forces, to 0.03 eV/Å unless a doubt says otherwise, by our optimiser, in which a learned potential only chooses the next point. Each energy is then a single point with a search for lower electronic states, magnetic ones included. The values in HSE06-D3(BJ), optB88-vdW, rev-vdW-DF2 and ωB97M-V are such single points on r²SCAN+rVV10's structures, and not those methods' own minima or saddles.", "search_for_poses": "Poses of the whole molecule were proposed by the learned potential PET-MAD-S 1.6.0 and another learned potential, from 240 starts and by brief heating. DFT relaxed 6 of the lowest. The bound state is the lowest that stayed whole, of those and of the reactions' own starts, and a lower one may exist.", "search_for_reactions": "The sorts of reaction were chosen by rule, from the molecule's groups and the face's sites. Each was searched with the potential PET-MAD (PET-MAD-S 1.6, learned from r²SCAN without spin), with D3(BJ) added, from many docked starts at a few sites of each kind and from the lowest poses, by climbing from half-made bonds and by driving them. A second search with a learned potential proposed further paths. DFT followed the likeliest paths of the likeliest sorts, going by their tops and by how firmly their products are held. A product is its own path's, and a lower one may lie at another site. A saddle has a negative curvature in DFT, and was followed down on both sides. No barrier was searched for between the gas, the bound state and a path's own start. A lower path, or another reaction altogether, may exist.", "warnings": "The optimiser's points go through the program's interface for dynamics, which can warn of a trajectory's energy whenever the search jumps to an unrelated structure. A real change of electronic state at a given structure shows against its single point, and is then listed as a doubt.", "states": "All of these are r²SCAN+rVV10's, unless a key names another method. An atom's number is its place in the cell, and a bonded neighbour is any atom within about 1.3 times the sum of the covalent radii, which at a saddle can be a mere contact. Energies count from the surface before the step, with any arriving gas far away. An imaginary wavenumber is from DFT's curvature along a direction that the optimiser's model gave, so its size is a lower limit. A slab's gap and edges are those of the whole thin slab at its k-points, surface states and underside included, so they aren't the material's own. Where a molecule has no bound empty level, its LUMO is a state of its box. The dipole is the whole cell's, and is positive where its positive end is on top. Lists of vibrations hold the other atoms still, and so can give a smaller imaginary one. Positions are those of the molecule and the atoms that hold it, with the vacuum along +z."}, "known_errors": ["This method's transition states missed our check against measurements: r²SCAN+rVV10 put 18 of 19, mostly of small molecules on silicon and metals, lower against the gas than experiments do, and was off by 0.38 eV on average (76% of their mean size, or 3.7 decades in a rate at 250 °C), and rev-vdW-DF2 by 0.30 eV (59%). A second check judged r²SCAN+rVV10's mean errors by pass marks that we fixed beforehand. Its measurements are mostly of small molecules, and its desorptions mostly of weakly bound ones, near 200 K. The 55 free-energy barriers to desorption from metals were 22% off, mostly too high, which passes, but is no better than guessing one value for all (rev-vdW-DF2 was 30% off, mostly too low, and misses). Without Au and Ag r²SCAN+rVV10's error is 32%, which would miss. The 31 on bare oxides and graphite were 18% off, which passes (rev-vdW-DF2 was 29% off, and misses). The 20 prefactors of desorption were 1.5 decades off, mostly too high, which only just passes, but is no better than guessing one value for all. The 16 free-energy barriers to a first reaction on metals were 26% off, mostly too low, which misses (rev-vdW-DF2 was 26% off, mostly too low, and misses). The 14 free-energy barriers to a layer's decomposition on metals were 51% off, mostly too high, which misses, and is no better than guessing one value for all (rev-vdW-DF2 was 50% off, and misses). The worst was four times too high, in a perfect layer that left its fragments no free site, and 3 more layers gave no value. The 10 chances that a precursor reacts at a collision were 4.2 decades off, too high in 8, which misses, and is no better than guessing one value for all (rev-vdW-DF2 was 4.0 decades off, too high in 8, and misses). About half of those references are our estimates from the dose that saturates a face, whereas the calculation is for its best site. The 12 chances that H₂ or CH₄ reacts at a collision with a metal were 1.6 decades off, too high in 12, which passes (rev-vdW-DF2 was 1.0 decades off, too high in 10, and passes). The 43 full layers' densities were 27% off, which misses. On metals the outcome was right for 42 of 43 molecules that react on heating, and 18 of 27 that leave whole, which misses. Another 5 of its slowest cases hadn't ended. No rate was checked for a precursor of Mo, Ru or Hf, on a native oxide, or for any precursor on a layer.", "In r²SCAN+rVV10, 39 bound states moved by 0.02 eV on average (1% of the binding), and by 0.2 eV at most. The tops of 34 fastest reactions moved by 0.11 eV (11% of the barrier): four were lower by 0.1 to 0.5 eV, and three were higher, the worst by 0.8 and 1.2 eV. Once a slower reaction's top fell by 0.5 eV, which made it the fastest. Both searches share their potentials and their rules for sites, so they can miss the same path.", "Outside the rates, energies are electronic ones, extrapolated to no smearing, with no zero-point, thermal or entropy terms and no spin–orbit coupling. They hold for this slab and coverage, and the slab's size wasn't varied for this case.", "The face is one ideal slab, without steps, defects or impurities other than any that its description names, and it carries one such molecule in each cell.", "These are calculated steps on ideal slabs, and no forecast of whether or where a film grows, even where the methods agree. A rule that we built on such steps called 22 of 50 published cases of selective deposition rightly (44%), where always saying “no selectivity” gets 25.", "The Si₃N₄ slab isn't in its lowest form. The values here count from the slab as it was prepared, unless they say otherwise."], "doubts": ["This is one patch of 1.2 nm² of one glass, whose sites differ from each other and from other patches'. Its top has tetrahedra that share an edge, which may be unusually reactive."], "binding": {"value": {"quantity": "adsorption energy, which is negative where it binds. With its sign turned it's the barrier to desorption, if none lies in the way of adsorption", "eV": {"r²SCAN+rVV10": -1.08, "HSE06-D3(BJ)": -1.09, "optB88-vdW": -1.14, "rev-vdW-DF2": -0.99, "ωB97M-V": -1.02}, "agreement": "The slab's 5 methods with dispersion agree on the sign, and span 0.15 eV, or 14% of r²SCAN+rVV10's value."}, "relaxed_poses_above_the_lowest_in_r²SCAN+rVV10_eV": "0.00, 0.00 (it reacted), 0.00, 0.02, 0.02, 0.13. These are the relaxations' own energies, before any search for a lower magnetic state.", "held_by": "1 hydrogen bond between its H and the face's N and 2 hydrogen bonds between its O and the face's H", "shortest_distances_Å": {"its H to the face's N": 1.59, "its O to the face's H": 1.98}, "its_most_stretched_bond": "O–H, by 8%", "states": {"the surface alone": {"bonded_neighbours_Å": {"N72": "H90 1.01, Si69 1.74, Si59 1.75", "H102": "N100 1.01"}, "bader_charges_e": {"N72": -1.96, "H102": 0.38}, "gap_eV": {"r²SCAN+rVV10": 3.77, "HSE06-D3(BJ)": 4.4}, "band_edges_from_the_vacuum_eV": {"r²SCAN+rVV10": {"highest_filled": -4.53, "lowest_empty": -0.76}, "HSE06-D3(BJ)": {"highest_filled": -5.15, "lowest_empty": -0.75}}, "dipole_e_Å": 0.48}, "the free molecule": {"bonded_neighbours_Å": {"O111": "C110 1.20", "H122": "O112 0.97"}, "bader_charges_e": {"O111": -1.23, "H122": 0.59}, "homo_lumo_gap_eV": {"r²SCAN+rVV10": 5.91, "HSE06-D3(BJ)": 7.02}}, "the bound molecule": {"bonded_neighbours_Å": {"N72": "H90 1.01, Si69 1.77, Si59 1.79", "H102": "N100 1.02", "O111": "C110 1.22", "H122": "O112 1.05"}, "bader_charges_e": {"N72": -1.91, "H102": 0.44, "O111": -1.26, "H122": 0.62, "sum over the atoms from the gas": -0.09}, "gap_eV": {"r²SCAN+rVV10": 3.92, "HSE06-D3(BJ)": 4.61}, "dipole_e_Å": 0.35}}, "vibrations": {"method": "r²SCAN+rVV10, harmonic, with imaginary wavenumbers written as negative", "moving_atoms": "C5H13NO2", "zero_point_energy_less_the_reactants_eV": 0.02, "wavenumbers_per_cm": [3531, 3399, 3332, 3116, 3106, 3104, 3094, 3087, 3082, 3019, 3015, 3012, 2316, 1706, 1520, 1502, 1493, 1492, 1482, 1479, 1468, 1416, 1384, 1378, 1322, 1250, 1224, 1218, 1209, 1196, 1181, 1045, 1040, 984, 963, 949, 944, 875, 800, 783, 774, 702, 686, 682, 589, 547, 528, 415, 382, 363, 348, 302, 292, 278, 244, 220, 125, 107, 77, 73, 49, 38, 27]}, "positions_Å": "Si59 10.63 8.57 12.39; Si69 12.89 9.37 12.81; N72 11.59 8.79 13.88; H90 11.74 8.01 14.51; N100 7.02 7.64 14.03; H102 7.62 7.79 14.84; C106 8.39 11.90 16.78; C107 8.46 10.40 17.09; C108 7.06 9.80 17.11; C109 9.14 10.19 18.46; C110 9.32 9.64 16.08; O111 9.18 8.45 15.87; O112 10.26 10.37 15.51; H113 7.93 12.08 15.80; H114 9.38 12.36 16.79; H115 7.78 12.40 17.53; H116 6.45 10.30 17.87; H117 6.56 9.93 16.14; H118 7.09 8.74 17.33; H119 8.56 10.69 19.23; H120 9.20 9.13 18.70; H121 10.15 10.61 18.46; H122 10.81 9.77 14.85"}, "reactions": [{"sort": "condensation of its O–H with the face's N–H group", "equation": "NH₂* + tBuCOOH → O₂CtBu* + NH₃", "reacting_bonds": {"where_the_path's_search_began": "in place of an NH₂ bonded to one Si, with the acid's other oxygen binding", "bonds_to_form": ["H122–N100", "Si64–O111"], "bonds_to_break": ["O112–H122"], "bonds_free_to_break_or_stay": ["Si64–N100"]}, "outcome": "Two saddles were found on the path. The product has a lower form, which a learned potential found and DFT relaxed, and the way to it wasn't calculated.", "values": [{"quantity": "barrier, from the bound molecule to the highest saddle", "eV": {"r²SCAN+rVV10": 0.8, "HSE06-D3(BJ)": 0.84, "optB88-vdW": 0.74, "rev-vdW-DF2": 0.78, "ωB97M-V": 0.73}, "agreement": "The slab's 5 methods with dispersion span 0.11 eV, or 14% of r²SCAN+rVV10's value."}, {"quantity": "energy of the highest saddle, from the reactants apart", "eV": {"r²SCAN+rVV10": -0.27, "HSE06-D3(BJ)": -0.25, "optB88-vdW": -0.4, "rev-vdW-DF2": -0.22, "ωB97M-V": -0.29}, "agreement": "The slab's 5 methods with dispersion agree on the sign, and span 0.18 eV, or 67% of r²SCAN+rVV10's value."}, {"quantity": "reaction energy with all the products on the surface, from the reactants apart", "eV": {"r²SCAN+rVV10": -1.08, "HSE06-D3(BJ)": -1.08, "optB88-vdW": -1.14, "rev-vdW-DF2": -0.93, "ωB97M-V": -1.12}, "agreement": "The slab's 5 methods with dispersion agree on the sign, and span 0.21 eV, or 19% of r²SCAN+rVV10's value."}, {"quantity": "reaction energy with the by-product in the gas, from the reactants apart", "eV": {"r²SCAN+rVV10": -0.66, "HSE06-D3(BJ)": -0.66, "optB88-vdW": -0.74, "rev-vdW-DF2": -0.59, "ωB97M-V": -0.71}, "agreement": "The slab's 5 methods with dispersion agree on the sign, and span 0.15 eV, or 23% of r²SCAN+rVV10's value."}, {"quantity": "the same, with the product in its settled form", "eV": {"r²SCAN+rVV10": -0.81, "HSE06-D3(BJ)": -0.81, "optB88-vdW": -0.88, "rev-vdW-DF2": -0.72, "ωB97M-V": -0.85}, "agreement": "The slab's 5 methods with dispersion agree on the sign, and span 0.16 eV, or 20% of r²SCAN+rVV10's value."}, {"quantity": "desorption energy of the by-product, which includes the surface's relaxation afterwards, with no barrier searched for", "eV": {"r²SCAN+rVV10": 0.42, "HSE06-D3(BJ)": 0.42, "optB88-vdW": 0.4, "rev-vdW-DF2": 0.35, "ωB97M-V": 0.41}, "agreement": "The slab's 5 methods with dispersion agree on the sign, and span 0.07 eV, or 17% of r²SCAN+rVV10's value."}], "states": [{"state": "the path's start", "is": "a minimum", "energy_eV": -0.88, "lengths_Å": {"H122–N100": 1.68, "Si64–O111": 3.67, "O112–H122": 1.02, "Si64–N100": 1.75}, "bonded_neighbours_Å": {"Si64": "N65 1.68, N43 1.71, N55 1.72, N100 1.75", "N100": "H102 1.01, H101 1.02, Si64 1.75", "O111": "C110 1.22", "O112": "H122 1.02, C110 1.33", "H122": "O112 1.02"}, "bader_charges_e": {"Si64": 3.23, "N100": -1.56, "O111": -1.26, "O112": -1.23, "H122": 0.62, "sum over the atoms from the gas": -0.09}, "gap_eV": {"r²SCAN+rVV10": 3.97, "HSE06-D3(BJ)": 4.69}, "dipole_e_Å": 0.26}, {"state": "saddle 1", "is": "a saddle", "energy_eV": -0.32, "lengths_Å": {"H122–N100": 1.03, "Si64–O111": 2.47, "O112–H122": 1.91, "Si64–N100": 1.89}, "angles_deg": {"O112–H122–N100": 129, "Si64–N100–H122": 110, "N100–Si64–O111": 70}, "imaginary_wavenumber_per_cm": 77, "bonded_neighbours_Å": {"Si64": "N65 1.68, N55 1.71, N43 1.71, N100 1.89", "N100": "H102 1.02, H101 1.02, H122 1.03, Si64 1.89", "O111": "C110 1.27", "O112": "C110 1.27", "H122": "N100 1.03"}, "bader_charges_e": {"Si64": 3.2, "N100": -1.37, "O111": -1.29, "O112": -1.29, "H122": 0.49}, "gap_eV": {"r²SCAN+rVV10": 3.98, "HSE06-D3(BJ)": 4.68}, "dipole_e_Å": 0.22}, {"state": "intermediate 1", "is": "a minimum", "energy_eV": -0.45, "lengths_Å": {"H122–N100": 1.02, "Si64–O111": 1.92, "O112–H122": 2.34, "Si64–N100": 1.97}}, {"state": "saddle 2", "is": "a saddle", "energy_eV": -0.27, "lengths_Å": {"H122–N100": 1.02, "Si64–O111": 1.76, "O112–H122": 2.84, "Si64–N100": 2.54}, "angles_deg": {"O112–H122–N100": 113, "Si64–N100–H122": 115, "N100–Si64–O111": 69}, "imaginary_wavenumber_per_cm": 133, "bonded_neighbours_Å": {"Si64": "N65 1.69, N43 1.72, N55 1.73, O111 1.76", "N100": "H101 1.01, H102 1.01, H122 1.02", "O111": "C110 1.30, Si64 1.76", "O112": "C110 1.23", "H122": "N100 1.02"}, "bader_charges_e": {"Si64": 3.21, "N100": -1.11, "O111": -1.42, "O112": -1.26, "H122": 0.38}, "gap_eV": {"r²SCAN+rVV10": 3.73, "HSE06-D3(BJ)": 4.34}, "dipole_e_Å": 0.53}, {"state": "the path's end", "is": "a minimum", "energy_eV": -1.08, "lengths_Å": {"H122–N100": 1.02, "Si64–O111": 1.7, "O112–H122": 3.06, "Si64–N100": 3.55}, "bonded_neighbours_Å": {"Si64": "N43 1.67, N65 1.68, N55 1.70, O111 1.70", "N100": "H102 1.01, H122 1.02, H101 1.02, Si52 2.18", "O111": "C110 1.33, Si64 1.70", "O112": "C110 1.21", "H122": "N100 1.02"}, "bader_charges_e": {"Si64": 3.25, "N100": -1.16, "O111": -1.44, "O112": -1.24, "H122": 0.37}, "gap_eV": {"r²SCAN+rVV10": 3.0, "HSE06-D3(BJ)": 3.97}, "dipole_e_Å": 0.7, "other_bonds_since_the_reactants": "Si52–N100 formed"}, {"state": "the surface after the step", "is": "a minimum", "lengths_Å": {"Si64–O111": 1.69}, "bonded_neighbours_Å": {"Si64": "N43 1.67, N65 1.68, N55 1.70, O111 1.69", "O111": "C110 1.34, Si64 1.69", "O112": "C110 1.21"}, "bader_charges_e": {"Si64": 3.26, "O111": -1.44, "O112": -1.24}, "gap_eV": {"r²SCAN+rVV10": 3.51, "HSE06-D3(BJ)": 4.51}, "band_edges_from_the_vacuum_eV": {"r²SCAN+rVV10": {"highest_filled": -4.58, "lowest_empty": -1.07}, "HSE06-D3(BJ)": {"highest_filled": -5.21, "lowest_empty": -0.71}}, "dipole_e_Å": 0.46}, {"state": "the leaving gas", "is": "a molecule of NH₃", "lengths_Å": {"H122–N100": 1.01}, "bonded_neighbours_Å": {"N100": "H102 1.01, H122 1.01, H101 1.01", "H122": "N100 1.01"}, "bader_charges_e": {"N100": -1.05, "H122": 0.35}, "homo_lumo_gap_eV": {"r²SCAN+rVV10": 6.23, "HSE06-D3(BJ)": 6.76}}, {"state": "the settled product", "bonded_neighbours_Å": {"Si64": "N65 1.68, N43 1.69, N55 1.70, O111 1.68", "O111": "C110 1.34, Si64 1.68", "O112": "C110 1.21"}, "bader_charges_e": {"Si64": 3.26, "O111": -1.44, "O112": -1.24}, "gap_eV": {"r²SCAN+rVV10": 3.96, "HSE06-D3(BJ)": 4.64}, "dipole_e_Å": 0.31}], "vibrations_at_its_top": {"method": "r²SCAN+rVV10, harmonic, with imaginary wavenumbers written as negative", "moving_atoms": "C5H14NO2Si", "zero_point_energy_less_the_reactants_eV": 0.03, "wavenumbers_per_cm": [3581, 3555, 3435, 3408, 3228, 3120, 3112, 3091, 3089, 3086, 3082, 3022, 3017, 3000, 1672, 1653, 1626, 1517, 1497, 1490, 1484, 1475, 1468, 1418, 1381, 1380, 1345, 1254, 1234, 1215, 1151, 1127, 1083, 1051, 1042, 968, 948, 940, 912, 803, 782, 672, 652, 623, 592, 555, 530, 512, 451, 435, 383, 376, 368, 327, 302, 289, 279, 242, 215, 201, 170, 153, 142, 86, 74, 61, 53, 37, -123]}, "positions_Å": {"saddle 2": "N43 6.99 7.60 11.17; N55 8.96 8.86 12.25; Si64 7.93 7.51 12.61; N65 8.70 6.01 12.51; N100 6.03 6.34 13.83; H101 5.42 5.73 13.30; H102 6.56 5.78 14.48; C106 7.51 8.80 17.72; C107 8.46 8.66 16.53; C108 9.33 7.41 16.69; C109 9.34 9.91 16.41; C110 7.63 8.62 15.24; O111 8.04 7.76 14.35; O112 6.70 9.40 15.07; H113 6.87 7.92 17.82; H114 6.87 9.67 17.60; H115 8.09 8.91 18.64; H116 9.91 7.49 17.60; H117 8.72 6.51 16.75; H118 10.01 7.30 15.84; H119 8.72 10.81 16.32; H120 9.96 10.00 17.31; H121 10.00 9.85 15.54; H122 5.43 6.95 14.39", "the surface after the step": "N43 7.05 7.58 11.08; N55 8.95 8.86 12.39; Si64 7.94 7.49 12.49; N65 8.73 6.01 12.50; C106 6.71 7.15 17.17; C107 7.89 7.55 16.27; C108 8.71 6.31 15.91; C109 8.78 8.57 16.99; C110 7.28 8.23 15.05; O111 7.12 7.45 13.97; O112 6.90 9.38 15.08; H113 6.05 6.44 16.66; H114 6.12 8.02 17.45; H115 7.09 6.67 18.08; H116 9.15 5.89 16.81; H117 8.09 5.54 15.45; H118 9.51 6.54 15.21; H119 8.20 9.45 17.27; H120 9.20 8.12 17.89; H121 9.60 8.88 16.35"}}, {"sort": "scission of its O–H bond", "equation": "tBuCOOH → O₂CtBu* + H*, by O–H scission, opening one of the face's Si–N bonds", "reacting_bonds": {"where_the_path's_search_began": "with the molecule's H brought to an NH bonded to two Si, and its O to a Si atom bonded to four N and one Si, across the bond between those", "bonds_to_form": ["H122–N72", "O111–Si59"], "bonds_to_break": ["O112–H122", "N72–Si59"]}, "outcome": "Two saddles were found on the path.", "values": [{"quantity": "barrier, from the bound molecule to the highest saddle", "eV": {"r²SCAN+rVV10": 0.43, "HSE06-D3(BJ)": 0.48, "optB88-vdW": 0.45, "rev-vdW-DF2": 0.45, "ωB97M-V": 0.39}, "agreement": "The slab's 5 methods with dispersion span 0.09 eV, or 21% of r²SCAN+rVV10's value."}, {"quantity": "energy of the highest saddle, from the reactants apart", "eV": {"r²SCAN+rVV10": -0.65, "HSE06-D3(BJ)": -0.61, "optB88-vdW": -0.69, "rev-vdW-DF2": -0.55, "ωB97M-V": -0.63}, "agreement": "The slab's 5 methods with dispersion agree on the sign, and span 0.14 eV, or 22% of r²SCAN+rVV10's value."}, {"quantity": "reaction energy with all the products on the surface, from the reactants apart", "eV": {"r²SCAN+rVV10": -1.42, "HSE06-D3(BJ)": -1.32, "optB88-vdW": -1.48, "rev-vdW-DF2": -1.25, "ωB97M-V": -1.43}, "agreement": "The slab's 5 methods with dispersion agree on the sign, and span 0.23 eV, or 16% of r²SCAN+rVV10's value."}], "states": [{"state": "saddle 2", "is": "a saddle", "energy_eV": -0.65, "lengths_Å": {"H122–N72": 1.02, "O111–Si59": 2.51, "O112–H122": 1.96, "N72–Si59": 1.89}, "angles_deg": {"O112–H122–N72": 134, "Si59–N72–H122": 106, "N72–Si59–O111": 70}, "imaginary_wavenumber_per_cm": 83, "bonded_neighbours_Å": {"Si59": "N55 1.70, N49 1.72, N50 1.75, N72 1.89, Si69 2.55", "N72": "H90 1.01, H122 1.02, Si69 1.80, Si59 1.89", "O111": "C110 1.27", "O112": "C110 1.26", "H122": "N72 1.02"}, "bader_charges_e": {"Si59": 3.17, "N72": -1.69, "O111": -1.29, "O112": -1.29, "H122": 0.46, "sum over the atoms from the gas": -0.39}, "gap_eV": {"r²SCAN+rVV10": 4.09, "HSE06-D3(BJ)": 4.8}, "dipole_e_Å": 0.17}, {"state": "the path's end", "is": "a minimum", "energy_eV": -1.42, "lengths_Å": {"H122–N72": 1.01, "O111–Si59": 1.72, "O112–H122": 3.07, "N72–Si59": 3.33}, "bonded_neighbours_Å": {"Si59": "N55 1.69, N50 1.70, N49 1.71, O111 1.72", "N72": "H122 1.01, H90 1.01, Si69 1.70", "O111": "C110 1.33, Si59 1.72", "O112": "C110 1.22", "H122": "N72 1.01"}, "bader_charges_e": {"Si59": 3.23, "N72": -1.56, "O111": -1.42, "O112": -1.26, "H122": 0.38, "sum over the atoms from the gas": -0.51}, "gap_eV": {"r²SCAN+rVV10": 3.96, "HSE06-D3(BJ)": 4.65}, "dipole_e_Å": 0.35}]}], "other_sorts_that_were_searched": [{"sort": "a reaction in which the face's Si–N bond parts", "equation": "tBuCOOH → C₅H₁₀O₂*, with new covalent bonds", "outcome": "A proposed pose had this reaction, but DFT found no way to it from the gas."}], "rates": {"about": "Rates are by transition-state theory, from each named method's energies on r²SCAN+rVV10's structures, with a value for each temperature. The spread is the range of the methods' logarithms. rev-vdW-DF2 and optB88-vdW are close kin, so their agreement shows little. Gases are ideal, with their translation, rigid rotation, symmetry number and spin. Calculated vibrations are r²SCAN+rVV10's harmonic ones, of the whole molecule and of the surface's light atoms that it engages. A small imaginary one counts as real, and any under 50 cm⁻¹ is raised to that. Every site is taken to cover 0.2 nm², to match the calculated one, to ignore its neighbours and to trap each molecule that strikes it while it's empty. Desorption follows from that by detailed balance. “At once” marks a constant over kT/h, about 10¹³ s⁻¹, where this theory fails and no spread is given. A reaction's rate is how fast an unreacted site is converted for good, if that were its only reaction. A product can fall back until its by-product leaves, or until a further step uses it up, which is assumed to take a second. Only the time that a site spends unreacted is counted, so a rate can exceed that step's. The rate includes the wait for a molecule, so it can't exceed the collisions, and methods that all reach that limit may still differ on the barrier. Tunnelling, other conformers and a weakly bound molecule's free gliding are left out, so the spread isn't the whole error. These are single steps on an ideal face, and not rates of growth.", "celsius": [150, 250, 350, 450], "gas_pressure_Pa": 10, "log10_collisions_with_a_site_per_second": [4.4, 4.4, 4.3, 4.3], "the_whole_molecule": {"vibrations": "calculated", "entropy_of_adsorption_J_per_mol_K_at_250_C_and_1_bar": -186, "desorption": {"log10_prefactor_per_second_at_250_C": 17.9, "arrhenius_activation_energy_eV_at_250_C": {"r²SCAN+rVV10": 1.01, "rev-vdW-DF2": 0.93, "optB88-vdW": 1.07, "HSE06-D3(BJ)": 1.02, "ωB97M-V": 0.95}, "log10_rate_constant_per_second": {"r²SCAN+rVV10": [5.8, 8.1, 9.7, 10.8], "rev-vdW-DF2": [6.8, 8.9, 10.4, 11.4], "optB88-vdW": [5.1, 7.5, 9.2, 10.4], "HSE06-D3(BJ)": [5.6, 8.0, 9.6, 10.7], "ωB97M-V": [6.5, 8.7, 10.1, 11.2], "spread": [1.7, 1.4, 1.2, 1.0]}}, "log10_share_of_sites_taken_if_it_did_not_react": {"r²SCAN+rVV10": [-1.4, -3.8, -5.4, -6.5], "rev-vdW-DF2": [-2.4, -4.6, -6.0, -7.1], "optB88-vdW": [-0.8, -3.2, -4.9, -6.1], "HSE06-D3(BJ)": [-1.3, -3.6, -5.3, -6.4], "ωB97M-V": [-2.1, -4.3, -5.8, -6.9], "spread": [1.6, 1.4, 1.1, 1.0]}}, "reactions": [{"equation": "NH₂* + tBuCOOH → O₂CtBu* + NH₃", "vibrations": "calculated", "over_its_transition_state_from_the_bound_molecule": {"log10_prefactor_per_second_at_250_C": 13.1, "arrhenius_activation_energy_eV_at_250_C": {"r²SCAN+rVV10": 0.85, "rev-vdW-DF2": 0.83, "optB88-vdW": 0.79, "HSE06-D3(BJ)": 0.89, "ωB97M-V": 0.78}, "log10_rate_constant_per_second": {"r²SCAN+rVV10": [3.0, 4.9, 6.2, 7.2], "rev-vdW-DF2": [3.3, 5.2, 6.4, 7.4], "optB88-vdW": [3.7, 5.5, 6.7, 7.6], "HSE06-D3(BJ)": [2.5, 4.6, 5.9, 6.9], "ωB97M-V": [3.8, 5.6, 6.8, 7.7], "spread": [1.3, 1.0, 0.9, 0.8]}}, "log10_reverse_rate_constant_per_second": {"r²SCAN+rVV10": [4.3, 6.1, 7.3, 8.2], "rev-vdW-DF2": [5.4, 6.9, 8.0, 8.8], "optB88-vdW": [5.1, 6.7, 7.8, 8.6], "HSE06-D3(BJ)": [4.1, 5.9, 7.1, 8.0], "ωB97M-V": [4.0, 5.8, 7.1, 8.0], "spread": [1.4, 1.1, 0.9, 0.8]}, "desorption_of_its_by_product": "at once", "log10_chance_that_a_colliding_molecule_reacts_before_it_leaves": {"r²SCAN+rVV10": [-2.9, -3.2, -3.5, -3.6], "rev-vdW-DF2": [-3.5, -3.8, -3.9, -4.0], "optB88-vdW": [-1.4, -2.0, -2.4, -2.7], "HSE06-D3(BJ)": [-3.1, -3.4, -3.6, -3.8], "ωB97M-V": [-2.7, -3.1, -3.3, -3.5], "spread": [2.1, 1.8, 1.5, 1.3]}, "log10_rate_per_site_per_second_if_it_were_the_only_reaction": {"r²SCAN+rVV10": [1.5, 1.1, 0.9, 0.7], "rev-vdW-DF2": [0.9, 0.6, 0.4, 0.3], "optB88-vdW": [2.9, 2.3, 1.9, 1.6], "HSE06-D3(BJ)": [1.3, 0.9, 0.7, 0.5], "ωB97M-V": [1.7, 1.3, 1.0, 0.8], "spread": [2.0, 1.7, 1.5, 1.3]}}, {"equation": "tBuCOOH → O₂CtBu* + H*, by O–H scission, opening one of the face's Si–N bonds", "note": "By r²SCAN+rVV10 at 150 °C its product mostly falls back, so its rate rests on the assumed further step, and would be higher if that is quicker.", "vibrations": "calculated", "over_its_transition_state_from_the_bound_molecule": {"log10_prefactor_per_second_at_250_C": 12.3, "arrhenius_activation_energy_eV_at_250_C": {"r²SCAN+rVV10": 0.46, "rev-vdW-DF2": 0.48, "optB88-vdW": 0.48, "HSE06-D3(BJ)": 0.51, "ωB97M-V": 0.42}, "log10_rate_constant_per_second": {"r²SCAN+rVV10": [6.9, 7.9, 8.6, 9.1], "rev-vdW-DF2": [6.7, 7.8, 8.5, 9.0], "optB88-vdW": [6.6, 7.7, 8.4, 9.0], "HSE06-D3(BJ)": [6.2, 7.4, 8.2, 8.8], "ωB97M-V": [7.3, 8.3, 8.9, 9.4], "spread": [1.1, 0.9, 0.7, 0.6]}}, "log10_reverse_rate_constant_per_second": {"r²SCAN+rVV10": [3.0, 4.8, 6.0, 6.8], "rev-vdW-DF2": [3.9, 5.5, 6.5, 7.3], "optB88-vdW": [2.9, 4.7, 5.9, 6.7], "HSE06-D3(BJ)": [3.8, 5.4, 6.5, 7.3], "ωB97M-V": [2.8, 4.6, 5.8, 6.7], "spread": [1.1, 0.9, 0.7, 0.6]}, "log10_rate_of_first_reaching_its_product_per_site_per_second": {"r²SCAN+rVV10": [4.4, 3.9, 3.2, 2.6], "rev-vdW-DF2": [4.0, 3.1, 2.4, 1.9], "optB88-vdW": [4.4, 4.1, 3.5, 2.9], "HSE06-D3(BJ)": [4.3, 3.7, 2.9, 2.4], "ωB97M-V": [4.3, 3.8, 3.1, 2.5], "spread": [0.4, 1.0, 1.1, 1.0]}, "log10_rate_per_site_per_second_if_it_were_the_only_reaction": {"r²SCAN+rVV10": [2.4, -0.7, -2.7, -4.2], "rev-vdW-DF2": [0.4, -2.3, -4.1, -5.4], "optB88-vdW": [2.9, -0.2, -2.3, -3.8], "HSE06-D3(BJ)": [1.2, -1.6, -3.5, -4.9], "ωB97M-V": [2.4, -0.6, -2.7, -4.2], "spread": [2.5, 2.1, 1.8, 1.6]}}]}, "run_times": ["placing of the adsorbate's starts, by geometry alone: 5 s on 4 vCPUs (Intel Xeon).", "relaxations with a learned potential, and not DFT, 2 runs (122 atoms): 4 to 38 s each on one shared H100.", "anneals by molecular dynamics, and relaxations with a learned potential, and not DFT, 4 runs (118 to 122 atoms): 14 to 70 s each on one shared H100.", "search for poses with the learned potential PET-MAD-S 1.6.0 and D3 (122 atoms): 1,323 s on 16 vCPUs (Intel Xeon).", "r²SCAN+rVV10 relaxation, with the learned potential PET-MAD choosing the steps, 15 runs (105 to 122 atoms): 36 to 147 s each on 16 vCPUs (AMD EPYC, Intel Xeon).", "r²SCAN+rVV10 single point, with a search for lower electronic states, 20 runs (105 to 122 atoms): 37 to 140 s each on 16 vCPUs (AMD EPYC, Intel Xeon).", "r²SCAN+rVV10 relaxation of a molecule in the DFT code, with the learned potential PET-MAD choosing the steps, 2 runs (4 to 17 atoms): 15 to 30 s each on 8 vCPUs (AMD EPYC).", "r²SCAN+rVV10 single point of a molecule in the DFT code, with a search for lower electronic states, 2 runs (4 to 17 atoms): 18 to 34 s each on 8 vCPUs (AMD EPYC).", "search for the step's paths with the learned potential PET-MAD and D3(BJ), 2 runs (122 atoms): 5,688 to 6,314 s each on 16 vCPUs (AMD EPYC, Intel Xeon).", "first guesses at the step's saddles with the learned potential PET-MAD and D3(BJ), 2 runs (122 atoms): 371 to 601 s each on 16 vCPUs (AMD EPYC, Intel Xeon).", "searches for saddles and their ends with a learned potential, and not DFT, 6 runs (122 atoms): 13 to 317 s each on one shared H100.", "turning groups about their bonds, with no energies, 2 runs: 3 to 4 s each on 4 vCPUs (AMD EPYC).", "checks of the proposed structures with the learned potential PET-MAD and D3(BJ), 2 runs (122 atoms): 428 to 550 s each on 8 vCPUs (AMD EPYC).", "r²SCAN+rVV10 search for saddles and their ends in the DFT code, with the learned potential PET-MAD choosing the steps, 4 runs (122 atoms): 921 to 1,919 s each on 16 vCPUs (AMD EPYC).", "rev-vdW-DF2 single point of a molecule in the DFT code, with a search for lower electronic states, 2 runs (4 to 17 atoms): 18 to 20 s each on 8 vCPUs (AMD EPYC, Intel Xeon).", "optB88-vdW single point of a molecule in the DFT code, with a search for lower electronic states, 2 runs (4 to 17 atoms): 11 to 22 s each on 8 vCPUs (AMD EPYC).", "HSE06-D3(BJ) single point of a molecule in the DFT code, with a search for lower electronic states, 2 runs (4 to 17 atoms): 12 to 40 s each on 8 vCPUs (AMD EPYC).", "ωB97M-V single point of a molecule in the DFT code, with a search for lower electronic states, 2 runs (4 to 17 atoms): 51 to 104 s each on 8 vCPUs (AMD EPYC, Intel Xeon).", "rev-vdW-DF2 single point, with a search for lower electronic states, 4 runs (105 to 122 atoms): 24 to 68 s each on 16 vCPUs (AMD EPYC, Intel Xeon).", "optB88-vdW single point, with a search for lower electronic states, 4 runs (105 to 122 atoms): 25 to 51 s each on 16 vCPUs (AMD EPYC).", "HSE06-D3(BJ) single point, with a search for lower electronic states, 4 runs (105 to 122 atoms): 14 to 20 s each on one H200.", "ωB97M-V single point, with a search for lower electronic states, 4 runs (105 to 122 atoms): 24 to 38 s each on one H200.", "rev-vdW-DF2 single points on 4 structures in the DFT code, with a search for lower electronic states (122 atoms): 212 s on 16 vCPUs (AMD EPYC).", "optB88-vdW single points on 4 structures in the DFT code, with a search for lower electronic states (122 atoms): 250 s on 16 vCPUs (AMD EPYC).", "HSE06-D3(BJ) single points on 4 structures in the DFT code, with a search for lower electronic states (122 atoms): 60 s on one H200.", "ωB97M-V single points on 4 structures in the DFT code, with a search for lower electronic states (122 atoms): 104 s on one H200.", "rev-vdW-DF2 single points on 5 structures in the DFT code, with a search for lower electronic states (122 atoms): 244 s on 16 vCPUs (AMD EPYC).", "optB88-vdW single points on 5 structures in the DFT code, with a search for lower electronic states (122 atoms): 258 s on 16 vCPUs (AMD EPYC).", "HSE06-D3(BJ) single points on 5 structures in the DFT code, with a search for lower electronic states (122 atoms): 58 s on one H200.", "ωB97M-V single points on 5 structures in the DFT code, with a search for lower electronic states (122 atoms): 109 s on one H200.", "r²SCAN+rVV10 force constants by finite differences in the DFT code, 17 runs (105 to 122 atoms): 147 to 2,889 s each on 16 vCPUs (AMD EPYC, Intel Xeon).", "r²SCAN+rVV10 force constants by finite differences in the DFT code, 2 runs (4 to 17 atoms): 85 to 604 s each on 8 vCPUs (AMD EPYC)."]}